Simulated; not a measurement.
{"formula": "Cu4(NH3)(CN2)2", "space_group": "P6_3mc", "property": "Bader charges", "method": {"name": "r²SCAN, with Bader's analysis of the density", "program": "our DFT code", "known_error": "In our tests on over 100 crystals, our DFT code's and VASP's mean charges of an element differed by 0.01 e in the median, and by about 0.3 e at most, in perchlorates, where our DFT code's match a calculation with all the electrons."}, "notes": ["Sites are numbered by element in the order of the structure's list, and are given only where an element's atoms differ by 0.05 e or more.", "A Bader charge is not an oxidation state: in a salt it's usually smaller, and in an alloy it also counts how the atoms share the space.", "Our own script averages the atoms' charges, and gives any maximum of the density on a bond between two like atoms of a non-metal or metalloid to those atoms.", "The remaining notes are on the crystal's structure and ground state.", "The gap in r²SCAN is typically 20 to 30% too narrow, by our tests."], "structure": {"cell": {"a": 5.616, "c": 10.948}, "sites": [["Cu", "2b", "1/3", "2/3", 0], ["Cu", "6c", 0.1678, 0.8322, 0.4826], ["C", "2a", 0, 0, 0.1874], ["C", "2b", "1/3", "2/3", 0.2758], ["N", "2a", 0, 0, 0.0704], ["N", "2a", 0, 0, 0.296], ["N", "2b", "1/3", "2/3", 0.1681], ["N", "2b", "1/3", "2/3", 0.3927], ["N", "2b", "1/3", "2/3", 0.8228], ["H", "6c", 0.2355, 0.7645, 0.7893]], "relaxed_in": "r²SCAN", "starting_structure": "a calculated one from the Open Quantum Materials Database"}, "values": {"mean_charges_e": {"Cu": 0.57, "C": 1.73, "N": -1.41, "H": 0.43}, "charges_of_unlike_sites_e": {"N1": -1.46, "N2": -1.48, "N3": -1.48, "N4": -1.47, "N5": -1.17}, "mean_basin_volumes_Å3": {"Cu": 14.3, "C": 6.3, "N": 14.0, "H": 3.2}}, "ground_state": {"method": "r²SCAN", "program": "our DFT code", "energy_above_hull_meV_per_atom": 180, "magnetic_order": "none"}, "run_times": {"this_property": ["Our DFT code, r²SCAN single point with Bader charges (28 atoms, 196 k-points): 56 s on 4 vCPUs (AMD EPYC)."]}}